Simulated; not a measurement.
{"formula": "LiMgAsO4", "space_group": "Pnma", "property": "phonon spectrum", "method": {"name": "harmonic phonons by finite displacements in r²SCAN", "program": "The DFT code for the forces and phonopy 4.13 for the interpolation, with our own scripts for the force constants and sums", "known_error": "In our tests of r²SCAN on insulators without moments, the highest optical frequency at Γ, without any longitudinal shift, was typically 1.3% from the measured one (91 crystals) and the entropy at 298 K 1.2% (62), with nine in ten within about 6 and 4%, but one soft polar mode was 30% too low."}, "notes": ["The force constants are from frozen waves at 8 distinct wavevectors, on a superlattice that is at least 9 Å across.", "The LO–TO splitting is from Born charges and ε∞ found by perturbation theory with r²SCAN.", "The optical frequencies at Γ are without the shift of the longitudinal modes.", "On a superlattice under 10 Å across the displacements may be off by 5% or more, since it has few of the long waves on which they rest.", "The sums over the modes are given whether or not the crystal survives to each temperature, and leave out anharmonicity and thermal expansion.", "An instability between the calculated wavevectors could be missed, as could a weak one to a uniform strain.", "The Debye temperature is that of a Debye spectrum with the same mean frequency, and can lie far from the usual one, which rests on the sound waves.", "The dispersion's lines are in the reciprocal axes of the conventional cell, and run from Γ up to the wave that doubles the primitive cell. A point with * is interpolated, which is least sure for the lowest branches, and can make a real mode imaginary. At ζ = 0 the longitudinal modes have their shift for that direction. On a superlattice under 10 Å across, a low mode with * can be off by half or more, as one was in our test of HfVGe.", "Wavevectors q are in the reciprocal axes of the conventional cell.", "The remaining notes are on the crystal's structure and ground state.", "The gap in r²SCAN is typically 20 to 30% too narrow, by our tests."], "values": {"has_imaginary_modes": false, "highest_frequency_cm-1": 923, "optical_frequencies_at_gamma_cm-1": [83, 105, 117, 128, 128, 138, 141, 148, 151, 157, 158, 164, 174, 200, 207, 207, 213, 246, 249, 254, 261, 264, 266, 273, 273, 275, 280, 283, 283, 289, 309, 315, 320, 324, 327, 332, 337, 342, 344, 349, 368, 368, 372, 383, 389, 396, 400, 403, 406, 411, 426, 432, 434, 435, 440, 442, 454, 469, 469, 473, 503, 518, 526, 532, 550, 777, 778, 804, 807, 811, 821, 821, 824, 826, 830, 833, 851, 853, 865, 868, 903], "highest_longitudinal_frequency_at_gamma_cm-1": 923, "frequencies_at_zone_boundary_cm-1": {"q = (1/2, 0, 0)": [57, 57, 61, 61, 99, 99, 123, 123, 136, 136, 155, 155, 158, 158, 168, 168, 210, 210, 215, 215, 233, 233, 254, 254, 266, 266, 279, 279, 280, 280, 292, 292, 303, 303, 309, 309, 322, 322, 336, 336, 355, 355, 368, 368, 374, 374, 375, 375, 403, 403, 415, 415, 427, 427, 428, 428, 445, 445, 464, 464, 471, 471, 507, 507, 510, 510, 552, 552, 778, 778, 805, 805, 816, 816, 824, 824, 828, 828, 853, 853, 865, 865, 906, 906], "q = (0, 0, 1/2)": [94, 94, 119, 119, 120, 120, 129, 129, 142, 142, 154, 154, 184, 184, 186, 186, 197, 197, 207, 207, 229, 229, 232, 232, 246, 246, 264, 264, 268, 268, 283, 283, 301, 301, 310, 310, 312, 312, 340, 340, 352, 352, 357, 357, 364, 364, 374, 374, 391, 391, 406, 406, 414, 414, 428, 428, 446, 446, 470, 470, 473, 473, 500, 500, 520, 520, 562, 562, 788, 788, 792, 792, 818, 818, 829, 829, 836, 836, 847, 847, 876, 876, 902, 902], "q = (1/2, 0, 1/2)": [97, 97, 115, 115, 120, 120, 130, 130, 141, 141, 156, 156, 179, 179, 194, 194, 202, 202, 209, 209, 230, 230, 230, 230, 243, 243, 245, 245, 284, 284, 286, 286, 294, 294, 314, 314, 330, 330, 337, 337, 337, 337, 354, 354, 364, 364, 367, 367, 391, 391, 413, 413, 417, 417, 428, 428, 445, 445, 473, 473, 474, 474, 498, 498, 519, 519, 561, 561, 788, 788, 792, 792, 822, 822, 831, 831, 837, 837, 840, 840, 876, 876, 902, 902], "q = (0, 1/2, 0)": [97, 97, 103, 103, 115, 115, 124, 124, 147, 147, 160, 160, 162, 162, 182, 182, 201, 201, 215, 215, 221, 221, 263, 263, 273, 273, 276, 276, 296, 296, 303, 303, 305, 305, 317, 317, 320, 320, 321, 321, 347, 347, 354, 354, 376, 376, 386, 386, 404, 404, 405, 405, 417, 417, 421, 421, 431, 431, 459, 459, 480, 480, 503, 503, 524, 524, 533, 533, 794, 794, 807, 807, 826, 826, 826, 826, 847, 847, 848, 848, 865, 865, 876, 876], "q = (1/2, 1/2, 0)": [103, 103, 103, 103, 116, 116, 116, 116, 156, 156, 156, 156, 170, 170, 170, 170, 205, 205, 205, 205, 242, 242, 242, 242, 276, 276, 276, 276, 303, 303, 303, 303, 313, 313, 313, 313, 324, 324, 324, 324, 343, 343, 343, 343, 381, 381, 381, 381, 403, 403, 403, 403, 419, 419, 419, 419, 450, 450, 450, 450, 488, 488, 488, 488, 530, 530, 530, 530, 800, 800, 800, 800, 826, 826, 826, 826, 848, 848, 848, 848, 872, 872, 872, 872], "q = (0, 1/2, 1/2)": [124, 124, 140, 140, 145, 145, 153, 153, 154, 154, 162, 162, 184, 184, 192, 192, 200, 200, 205, 205, 207, 207, 234, 234, 246, 246, 251, 251, 290, 290, 291, 291, 303, 303, 309, 309, 311, 311, 317, 317, 332, 332, 346, 346, 363, 363, 380, 380, 392, 392, 397, 397, 433, 433, 434, 434, 455, 455, 464, 464, 484, 484, 485, 485, 527, 527, 531, 531, 807, 807, 809, 809, 814, 814, 828, 828, 837, 837, 846, 846, 879, 879, 886, 886], "q = (1/2, 1/2, 1/2)": [129, 129, 129, 129, 149, 149, 149, 149, 159, 159, 159, 159, 184, 184, 184, 184, 203, 203, 203, 203, 223, 223, 223, 223, 258, 258, 258, 258, 284, 284, 284, 284, 307, 307, 307, 307, 319, 319, 319, 319, 336, 336, 336, 336, 366, 366, 366, 366, 396, 396, 396, 396, 433, 433, 433, 433, 462, 462, 462, 462, 485, 485, 485, 485, 529, 529, 529, 529, 809, 809, 809, 809, 822, 822, 822, 822, 839, 839, 839, 839, 883, 883, 883, 883]}, "dispersion_cm-1": {"(ζ, 0, 0)": {"ζ = 0": [0, 0, 0, 83, 105, 117, 128, 128, 138, 141, 148, 151, 157, 159, 164, 174, 207, 207, 213, 225, 246, 249, 254, 261, 264, 266, 273, 273, 275, 280, 283, 283, 289, 309, 315, 320, 325, 327, 332, 337, 342, 347, 349, 368, 372, 383, 389, 396, 400, 403, 404, 411, 426, 432, 434, 435, 440, 442, 454, 469, 469, 473, 497, 503, 518, 526, 532, 563, 777, 779, 804, 807, 811, 821, 823, 824, 826, 830, 851, 853, 865, 866, 903, 908], "ζ = 1/4*": [31, 31, 51, 76, 89, 120, 125, 135, 136, 139, 141, 152, 156, 162, 164, 175, 208, 209, 212, 222, 237, 246, 248, 260, 264, 269, 270, 277, 281, 283, 284, 293, 293, 303, 312, 319, 322, 326, 334, 337, 347, 350, 355, 369, 370, 379, 382, 391, 398, 406, 408, 415, 427, 429, 430, 430, 441, 445, 458, 467, 470, 473, 500, 505, 515, 517, 542, 560, 777, 778, 804, 807, 813, 820, 823, 824, 826, 829, 851, 853, 865, 866, 904, 908], "ζ = 1/2": [57, 57, 61, 61, 99, 99, 123, 123, 136, 136, 155, 155, 158, 158, 168, 168, 210, 210, 215, 215, 233, 233, 254, 254, 266, 266, 279, 279, 280, 280, 292, 292, 303, 303, 309, 309, 322, 322, 336, 336, 355, 355, 368, 368, 374, 374, 375, 375, 403, 403, 415, 415, 427, 427, 428, 428, 445, 445, 464, 464, 471, 471, 507, 507, 510, 510, 552, 552, 778, 778, 805, 805, 816, 816, 824, 824, 828, 828, 853, 853, 865, 865, 906, 906]}, "(0, ζ, 0)": {"ζ = 0": [0, 0, 0, 83, 105, 117, 128, 129, 138, 141, 148, 151, 157, 159, 164, 174, 200, 207, 207, 215, 246, 249, 254, 264, 266, 267, 273, 273, 275, 280, 283, 289, 290, 309, 315, 320, 324, 327, 337, 342, 344, 345, 368, 368, 372, 383, 389, 390, 396, 403, 406, 407, 411, 426, 435, 435, 440, 442, 454, 469, 469, 473, 503, 505, 518, 526, 532, 550, 779, 804, 807, 811, 821, 821, 824, 826, 830, 833, 851, 853, 865, 868, 870, 903], "ζ = 1/4*": [47, 55, 89, 106, 110, 126, 128, 135, 137, 140, 144, 147, 149, 171, 173, 182, 202, 203, 213, 217, 232, 234, 257, 260, 267, 270, 277, 278, 284, 287, 294, 294, 300, 306, 310, 319, 321, 322, 322, 340, 344, 361, 364, 366, 368, 383, 386, 387, 400, 403, 404, 406, 414, 418, 425, 429, 429, 447, 447, 469, 474, 486, 489, 512, 520, 524, 530, 545, 784, 801, 806, 810, 825, 825, 826, 826, 836, 837, 850, 852, 865, 867, 868, 895], "ζ = 1/2": [97, 97, 103, 103, 115, 115, 124, 124, 147, 147, 160, 160, 162, 162, 182, 182, 201, 201, 215, 215, 221, 221, 263, 263, 273, 273, 276, 276, 296, 296, 303, 303, 305, 305, 317, 317, 320, 320, 321, 321, 347, 347, 354, 354, 376, 376, 386, 386, 404, 404, 405, 405, 417, 417, 421, 421, 431, 431, 459, 459, 480, 480, 503, 503, 524, 524, 533, 533, 794, 794, 807, 807, 826, 826, 826, 826, 847, 847, 848, 848, 865, 865, 876, 876]}, "(0, 0, ζ)": {"ζ = 0": [0, 0, 0, 83, 105, 117, 128, 128, 138, 141, 148, 151, 157, 159, 164, 174, 200, 207, 207, 213, 246, 249, 254, 261, 264, 266, 273, 273, 275, 280, 283, 284, 289, 309, 320, 324, 327, 329, 332, 337, 342, 344, 349, 368, 368, 383, 389, 396, 400, 403, 406, 411, 425, 427, 432, 435, 435, 442, 454, 456, 469, 473, 503, 503, 518, 532, 550, 577, 777, 779, 804, 807, 811, 821, 821, 826, 827, 830, 833, 853, 865, 868, 898, 923], "ζ = 1/4*": [57, 67, 92, 113, 118, 125, 127, 132, 139, 139, 149, 150, 159, 168, 169, 178, 202, 206, 206, 210, 235, 238, 240, 248, 251, 263, 264, 274, 277, 278, 284, 292, 297, 298, 303, 313, 317, 333, 337, 338, 340, 345, 357, 363, 370, 373, 382, 393, 395, 402, 405, 410, 411, 420, 425, 427, 431, 451, 463, 464, 473, 473, 496, 513, 514, 533, 545, 575, 780, 783, 798, 803, 813, 820, 825, 827, 833, 834, 839, 855, 865, 883, 886, 916], "ζ = 1/2": [94, 94, 119, 119, 120, 120, 129, 129, 142, 142, 154, 154, 184, 184, 186, 186, 197, 197, 207, 207, 229, 229, 232, 232, 246, 246, 264, 264, 268, 268, 283, 283, 301, 301, 310, 310, 312, 312, 340, 340, 352, 352, 357, 357, 364, 364, 374, 374, 391, 391, 406, 406, 414, 414, 428, 428, 446, 446, 470, 470, 473, 473, 500, 500, 520, 520, 562, 562, 788, 788, 792, 792, 818, 818, 829, 829, 836, 836, 847, 847, 876, 876, 902, 902]}}, "density_of_states": {"bin_width_cm-1": 50, "percent_of_modes": [0, 2, 9, 9, 8, 11, 11, 9, 9, 7, 5, 1, 0, 0, 0, 2, 11, 5, 1]}, "mean_frequency_cm-1": 407, "mean_frequency_by_element_cm-1": {"Li": 315, "Mg": 313, "As": 334, "O": 472}, "debye_temperature_of_the_mean_frequency_K": 781, "widest_gap_cm-1": 200, "branch_groups": [{"branches": 68, "range_cm-1": [0, 577], "kinetic_energy_percent": {"O": 51, "Li": 18, "Mg": 18, "As": 14}}, {"branches": 12, "range_cm-1": [777, 856], "kinetic_energy_percent": {"O": 87, "As": 13}}, {"branches": 4, "range_cm-1": [863, 923], "kinetic_energy_percent": {"O": 78, "As": 20}}], "zero_point_energy_meV_per_atom": 75.7, "vibrational_free_energy_meV_per_atom": {"50 K": 76, "100 K": 75, "200 K": 68, "298 K": 54, "600 K": -23, "1000 K": -179}, "vibrational_entropy_J_per_K_mol_atoms": {"50 K": 0.7, "100 K": 3.3, "200 K": 10.4, "298 K": 16.8, "600 K": 31.2, "1000 K": 43.2}, "isochoric_heat_capacity_J_per_K_mol_atoms": {"50 K": 1.8, "100 K": 6.5, "200 K": 14.0, "298 K": 18.0, "600 K": 22.6, "1000 K": 24.0}, "isochoric_specific_heat_at_298_K_J_per_g_K": 0.741, "mean_on_site_force_constant_N_per_m": {"Li": 47, "Mg": 156, "As": 824, "O": 270}, "rms_displacement_along_one_axis_at_298_K_Å": {"Li": 0.141, "Mg": 0.077, "As": 0.065, "O": 0.086}, "rms_displacement_along_one_axis_at_0_K_Å": {"Li": 0.096, "Mg": 0.051, "As": 0.035, "O": 0.057}, "rms_displacement_by_axis_at_298_K_Å": {"Li": {"a": 0.173, "b": 0.131, "c": 0.114}, "Mg": {"a": 0.074, "b": 0.078, "c": 0.079}, "As": {"a": 0.066, "b": 0.069, "c": 0.061}, "O": {"a": 0.088, "b": 0.089, "c": 0.079}}}, "structure": {"cell": {"a": 10.404, "b": 5.958, "c": 4.866}, "sites": [["Li", "4a", 0, 0, 0], ["Mg", "4c", 0.2257, 0.25, 0.4921], ["As", "4c", 0.4063, 0.25, 0.9325], ["O", "4c", 0.0555, 0.25, 0.7046], ["O", "4c", 0.4026, 0.25, 0.2766], ["O", "8d", 0.1701, 0.531, 0.2773]], "relaxed_in": "r²SCAN", "starting_structure": "a calculated one from the Materials Project"}, "ground_state": {"method": "r²SCAN", "program": "dft", "energy_above_hull_meV_per_atom": 3, "magnetic_order": "none"}, "notes_on_the_results": {"notes": ["The zone's boundary is listed only where a wave doubles the cell. The softest mode there has 44% of its kinetic energy on As, 36% on O and 12% on Mg, and moves the atoms mostly along b. Li moves furthest."]}, "run_times": {"this_property": ["r²SCAN single point, 31 runs (28 atoms, 32 k-points): 17 to 23 s each on 4 vCPUs (AMD EPYC), summing to 10 min.", "r²SCAN single point, 84 runs (56 atoms, 16 k-points): 11 to 20 s each on 16 vCPUs (AMD EPYC), summing to 21 min.", "r²SCAN DFPT permittivity and Born charges with their ground state (28 atoms, 36 k-points, further k-points of its own for the field's response): 18 s on 16 vCPUs (AMD EPYC).", "phonopy, phonon spectrum and thermal properties from given force constants (28 atoms): 5 s on 4 vCPUs (AMD EPYC).", "phonopy, phonon density of states from given force constants (28 atoms): 2 s on 4 vCPUs (AMD EPYC).", "phonopy, phonon dispersion from given force constants (28 atoms): 2 s on 4 vCPUs (AMD EPYC).", "Together these used 6.2 vCPU-hours."]}}